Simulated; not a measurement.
{"formula": "RaSeF", "space_group": "C2/m", "property": "refractive index and optical absorption", "method": {"name": "r²SCAN+rVV10 by independent particles, moved to HSE06's gap, without excitons, local fields, phonons or spin–orbit coupling", "program": "dft", "known_error": "In our tests on 54 crystals with direct gaps over 1.2 eV, it missed the refractive index measured below the gap by 3% on average, while Abbe numbers were about a quarter too high, and absorption near the edge was often only half the measured."}, "notes": ["Local fields, which are strong in a molecule or a molecular ion, would lower the index most along its bonds, and can halve the birefringence.", "The onsets share the error of HSE06's gap. In our tests on 150 semiconductors to which it gave 1 to 4 eV, HSE06 missed the measured gap by 0.3 eV on average, and was up to about 1 eV too narrow in ionic ones.", "Coordinates of k are in the reciprocal axes of the conventional cell.", "The remaining notes are on the crystal's structure and ground state.", "Nearly all the compounds of Ra from which the hull is built are copies of like elements' compounds, so a missing competing phase is likelier than usual.", "The gap in r²SCAN+rVV10 is typically 20 to 30% too narrow, by our tests."], "values": {"refractive_index_at_long_wavelengths": 2.01, "electronic_permittivity": 4.03, "refractive_index_at_589_nm": 2.07, "refractive_index_at_589_nm_by_polarisation": {"along b": 1.98, "at 24° from c": 2.0, "at 39° from a": 2.23}, "birefringence_at_long_wavelengths": 0.225, "birefringence_at_589_nm": 0.249, "abbe_number": 19, "onset_of_direct_absorption_at_1_per_μm_eV": 2.97, "onset_above_band_gap_eV": 0.21, "onset_of_direct_absorption_at_10_per_μm_eV": 3.5, "direct_absorption_at_589_nm_per_μm": 0, "efficiency_of_an_ideal_solar_cell_0.5_μm_thick_by_direct_absorption_percent": 4.4}, "structure": {"cell": {"a": 6.465, "b": 6.562, "c": 7.582, "beta": 104.31}, "sites": [["Ra", "4i", 0.2047, 0, 0.7986], ["Se", "4i", 0.3501, 0, 0.3721], ["F", "4g", 0, 0.2385, 0]], "relaxed_in": "r²SCAN+rVV10", "starting_structure": "a guess, made by putting other elements into another crystal's structure, with its cell estimated from like compounds, by learned potentials and a fit to DFT's volumes"}, "ground_state": {"method": "r²SCAN+rVV10", "program": "dft", "energy_above_hull_meV_per_atom": 0, "magnetic_order": "none"}, "notes_on_the_results": {"notes": ["Every transition is moved up by 0.78 eV, which makes the least direct gap 2.90 eV, as in HSE06. The band gap in HSE06 is 2.76 eV, and without phonons nothing is absorbed between the two.", "The transition across r²SCAN+rVV10's least direct gap, at a point near k = (0.65, 0, −0.38), is weak: its Kane energy 2|p|²/m is 0.04 eV, as a mean over polarisations. The first transition at that point whose mean Kane energy is 1 eV or more lies 3.02 eV higher.", "Some polarisation reaches 1 per μm at 2.93 eV, and at 3.41 eV all of them do, a spread of 0.48 eV. The first polarisation lies along b and the last perpendicular to the ab plane, 90° apart.", "Up to 10 eV, the mean ε₂, smoothed by 0.1 eV, has peaks of 1.0 at 3.6 eV, 3.6 at 5.7 eV, 14 at 6.5 eV and 5.7 at 7.6 eV.", "Sunlight (AM1.5G) offers 3.5 mA/cm² above the band gap of 2.76 eV, of which a film 500 nm thick on a mirror, with no reflection at its front, absorbs 2.0 by direct transitions. With only the radiative loss of a perfect absorber with that gap, a film's efficiency would be 4.4%."]}, "run_times": {"this_property": ["HSE06 single point with band energies (6 atoms, 60 k-points, bands at 8 k-points): 22 s on 16 vCPUs (Intel Xeon).", "r²SCAN+rVV10 single point with independent-particle optics, 2 runs (6 atoms, 120 k-points): 51 s (1 k-point for the optics, 22 empty bands) and 5.3 min (39 empty bands, k·p interpolation between the k-points) on 4 vCPUs (Intel Xeon).", "Together these used 31 vCPU-minutes."]}}